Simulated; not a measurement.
{"formula": "La4PTe3", "space_group": "R-3m", "property": "Bader charges", "method": {"name": "r²SCAN+rVV10, with Bader's analysis of the density", "program": "our DFT code", "known_error": "In our tests on over 100 crystals, our DFT code's and VASP's mean charges of an element differed by 0.01 e in the median, and by about 0.3 e at most, in perchlorates, where our DFT code's match a calculation with all the electrons."}, "notes": ["Sites are numbered by element in the order of the structure's list, and are given only where an element's atoms differ by 0.05 e or more.", "A Bader charge is not an oxidation state: in a salt it's usually smaller, and in an alloy it also counts how the atoms share the space.", "Our own script averages the atoms' charges, and gives any maximum of the density on a bond between two like atoms of a non-metal or metalloid to those atoms.", "Electrons between the atoms, as in an electride, count as an atom's unless the density has a maximum there.", "The values leave out spin–orbit coupling."], "structure": {"cell": {"a": 4.431, "c": 45.31}, "sites": [["La", "6c", 0, 0, 0.1245], ["La", "6c", 0, 0, 0.3679], ["P", "3a", 0, 0, 0], ["Te", "3b", 0, 0, 0.5], ["Te", "6c", 0, 0, 0.2528]], "relaxed_in": "r²SCAN+rVV10", "starting_structure": "a calculated one from the Alexandria database"}, "values": {"mean_charges_e": {"La": 1.54, "P": -1.89, "Te": -1.43}, "charges_of_unlike_sites_e": {"La1": 1.5, "La2": 1.58, "Te1": -1.51, "Te2": -1.39}, "mean_basin_volumes_Å3": {"La": 24.2, "P": 33.6, "Te": 42.2}}, "ground_state": {"method": "r²SCAN+rVV10", "program": "our DFT code", "energy_above_hull_meV_per_atom": 11, "magnetic_order": "none"}, "run_times": {"this_property": ["Our DFT code, r²SCAN+rVV10 single point with Bader charges (8 atoms, 432 k-points): 68 s on 4 vCPUs (Intel Xeon)."]}}